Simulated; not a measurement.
{"series": "Cl on the dangling bonds in a stack of Al₂O₃ on In₀.₅Ga₀.₅As(110)", "what_changes": "the site", "about": "These values are gathered from the members' own records, and the series may have further members that aren't given here. A pair of members is compared in the methods that have both. The methods disagree on it if two put it in opposite orders, each by more than any stated margin, and it's otherwise too close to tell if one is within that margin. Signs are counted likewise. A percentage is null where the mean size is within the margin. Agreement between methods doesn't show that they're right.", "quantities": [{"quantity": "the binding energy against the free atoms or radicals, in eV, with the Fermi level at mid-gap in In₀.₅Ga₀.₅As", "methods_and_checks": ["Plane-wave PAW DFT, with waves that fade out about a cutoff of 510 eV and end at 561, the one k-point (¼, ¼, ¼) and 0.01 eV of Gaussian smearing. The meta-GGA r²SCAN and the screened hybrid HSE06 each relaxed all the atoms, at a fixed lattice. The learned potential PET-MAD proposed the forms. Each defect is in its lowest held charge, and a group such as OH is whole unless a note says otherwise. A layer's band edges are calculated apart, in the same functional on a k-mesh, and lined up by the potential at its inner atoms. They are the bulk material's, and lack a thin layer's confinement, though a monolayer's are those of the lone sheet. A crystal's have r²SCAN's shift from spin–orbit coupling, which nothing else has, and a glass's lie in the tails of its bands. Against 10 measured activation energies of H₂'s reaction with dangling bonds and of the H's loss, with zero-point terms, HSE06 was 0.35 eV off on average (16% of their size). That missed our marks, but beat predicting no change between like cases. The others' mean misses were: HISS 0.36 eV (17%), r²SCAN 0.39 eV (18%). At the Si and Ge of a channel, its barriers counted from H₂ in the gas were on average 0.33 eV too low (21%), and its energies to free an H atom 0.48 eV too high (18%). Some of the measured barriers count from H₂ dissolved in the oxide, which could move that first error by 0.1 eV (6%) either way. Those are all in Si, SiGe, SiC or SiO₂, and no other material's, passivant's or step's energy was checked. r²SCAN's anharmonic X–H stretches were on average 2.6% from 12 measured ones, some of them on free surfaces. That failed our check, as it did no better between like cases than predicting no change. Against 10 measured levels of dangling bonds at Si and SiC under SiO₂, HSE06 was 0.58 eV off on average (28% of the gap). That failed our check, as it did no better between like cases than predicting no change. On Si its +1/0 levels were on average 0.31 eV too low (28%), and its 0/−1 levels 0.13 eV too high (12%). On SiC those of a C adatom over a second-layer C, which may not be the measured centre, were 2.01 eV too high (62%). Against 46 measured levels of main-group defects in bulk crystals, placed in the middle of such stacks' channels, HSE06 gave a value for 43, and was 0.13 eV off on average (7% of the gap). That missed our marks, but beat predicting no change between like cases. Against 24 measured levels of transition metals placed likewise, HSE06 was 0.18 eV off on average (13% of the gap). That passed our check. Against 9 measured levels in insulators, which are less surely assigned, HSE06 gave a value for 7, and was 0.54 eV off on average (8% of the insulator's calculated gap), mostly too low. That missed our marks, but beat predicting no change between like cases. Against 36 measured valence offsets at insulators, HSE06 was 0.73 eV off on average (36% of their size), mostly too low. That missed our marks, but beat predicting no change between like cases. HSE06's isotropic hyperfine couplings were a median of 22% from 9 measured ones. That missed our marks, but beat predicting no change between like cases. For Al₂O₃ on In₀.₅Ga₀.₅As(110), the HSE06 barrier for holes from In₀.₅Ga₀.₅As into amorphous Al₂O₃, as a mean over its interfaces, is 1.04 eV (39%) over one laboratory's measurement. For Al₂O₃ on In₀.₅Ga₀.₅As(110), the HSE06 barrier for electrons from the valence edge of In₀.₅Ga₀.₅As into amorphous Al₂O₃, as a mean over its interfaces, is 1.63 eV (48%) under the median of 2 laboratories' measurements. On Al₂O₃ on In₀.₅Ga₀.₅As(110): Its faces' As was allowed to bond to the film's metal but not to O, which sets a large dipole. Six As and two Ga atoms there are threefold. In HSE06 the film's bands, and probably its defects' levels with them, lie 1.5 eV lower against the channel than on a cation-terminated (001) face, and the barrier for electrons is 1.2 eV in place of 2.8. Measured barriers are nearer the latter."], "members": [{"member": "a dangling bond on As, backed by two Ga and one In, at H112, 0.6 Å into the In₀.₅Ga₀.₅As from interface 1, the upper (110) face of In₀.₅Ga₀.₅As under Al₂O₃", "note": "At mid-gap HSE06 has the charge −1 when bare, and 0 with the passivant. The stack was built round an H atom at this site, so a larger passivant may have less room than one that was there as the insulator grew. In HSE06's charge 0 the passivant has left the defect's own atoms, and bonds to Al250. In HSE06's charge −1 the passivant has left the defect's own atoms, and bonds to Al250. In HSE06's charge −2 the passivant has left the defect's own atoms, and bonds to Al173 and Al250. Bare: In HSE06's charge 0 and −1 every held start rebonded, so that the defect left the site at which it was made, or spread into the glass. With the passivant: In HSE06's charge 0, −1 and −2 every held start rebonded, so that the defect left the site at which it was made, or spread into the glass.", "HSE06": 2.14, "HISS": 2.26, "r²SCAN": 2.39}, {"member": "a dangling bond on As, backed by two Ga and one In, at H120, 1.0 Å into the In₀.₅Ga₀.₅As from interface 2, the lower (110) face of In₀.₅Ga₀.₅As under Al₂O₃", "note": "At mid-gap HSE06 has the charge −1 when bare, and 0 with the passivant. The stack was built round an H atom at this site, so a larger passivant may have less room than one that was there as the insulator grew. In HSE06 the passivant isn't only a cap, as it also bonds to other atoms: in charge 0, Ga10. Such a charge's energies aren't those of one bond. In HSE06's charge −1 the passivant has left the defect's own atoms, and bonds to Ga10. In HSE06's charge −2 the passivant has left the defect's own atoms, and bonds to Ga10. With the passivant: In HSE06's charge −1 and −2 every held start rebonded, so that the defect left the site at which it was made, or spread into the glass. A level to a charge that stayed includes that rearrangement, which needn't be undone when the carrier returns. With the passivant: In r²SCAN charge 0 lies 0.12 eV lower, by its relaxation alone, once the defect has moved to a site nearby, which isn't counted here.", "HSE06": 1.02, "HISS": 0.99, "r²SCAN": 1.11}, {"member": "a dangling bond on Ga, backed by three As, at H110, 1.1 Å into the In₀.₅Ga₀.₅As from interface 1, the upper (110) face of In₀.₅Ga₀.₅As under Al₂O₃", "note": "At mid-gap HSE06 has the charge +1 when bare, and 0 with the passivant. The stack was built round an H atom at this site, so a larger passivant may have less room than one that was there as the insulator grew. In HSE06 the passivant isn't only a cap, as it also bonds to other atoms: in charge 0, Al210. Such a charge's energies aren't those of one bond.", "HSE06": 2.89, "HISS": 3.0, "r²SCAN": 3.2}, {"member": "a dangling bond on Ga, backed by three As, at H118, 0.8 Å into the In₀.₅Ga₀.₅As from interface 2, the lower (110) face of In₀.₅Ga₀.₅As under Al₂O₃", "note": "At mid-gap HSE06 has the charge +1 when bare, and 0 with the passivant. The stack was built round an H atom at this site, so a larger passivant may have less room than one that was there as the insulator grew. In HSE06 the passivant isn't only a cap, as it also bonds to other atoms: in charge 0, Al255. Such a charge's energies aren't those of one bond. ", "HSE06": 3.75, "HISS": 3.77, "r²SCAN": 4.07}], "agreement": {"margin": 0.05, "all methods": {"on_each_member's_sign": {"agree": 4, "disagree": 0}, "on_each_pair's_order": {"agree": 6, "disagree": 0}}, "HISS against HSE06": {"on_each_member's_sign": {"agree": 4, "disagree": 0}, "on_each_pair's_order": {"agree": 6, "disagree": 0}, "mean_difference": 0.055, "mean_absolute_difference_as_percent_of_the_mean_size": 2.9, "mean_absolute_difference_in_changes_between_members_as_percent_of_their_mean_size": 6.0}, "r²SCAN against HSE06": {"on_each_member's_sign": {"agree": 4, "disagree": 0}, "on_each_pair's_order": {"agree": 6, "disagree": 0}, "mean_difference": 0.243, "mean_absolute_difference_as_percent_of_the_mean_size": 9.9, "mean_absolute_difference_in_changes_between_members_as_percent_of_their_mean_size": 8.4}}}, {"quantity": "the energy that passivation takes up, in eV, with atoms exchanged with their elements and the Fermi level at mid-gap in In₀.₅Ga₀.₅As", "methods_and_checks": ["Plane-wave PAW DFT, with waves that fade out about a cutoff of 510 eV and end at 561, the one k-point (¼, ¼, ¼) and 0.01 eV of Gaussian smearing. The meta-GGA r²SCAN and the screened hybrid HSE06 each relaxed all the atoms, at a fixed lattice. The learned potential PET-MAD proposed the forms. Each defect is in its lowest held charge, and a group such as OH is whole unless a note says otherwise. A layer's band edges are calculated apart, in the same functional on a k-mesh, and lined up by the potential at its inner atoms. They are the bulk material's, and lack a thin layer's confinement, though a monolayer's are those of the lone sheet. A crystal's have r²SCAN's shift from spin–orbit coupling, which nothing else has, and a glass's lie in the tails of its bands. Against 10 measured activation energies of H₂'s reaction with dangling bonds and of the H's loss, with zero-point terms, HSE06 was 0.35 eV off on average (16% of their size). That missed our marks, but beat predicting no change between like cases. The others' mean misses were: HISS 0.36 eV (17%), r²SCAN 0.39 eV (18%). At the Si and Ge of a channel, its barriers counted from H₂ in the gas were on average 0.33 eV too low (21%), and its energies to free an H atom 0.48 eV too high (18%). Some of the measured barriers count from H₂ dissolved in the oxide, which could move that first error by 0.1 eV (6%) either way. Those are all in Si, SiGe, SiC or SiO₂, and no other material's, passivant's or step's energy was checked. r²SCAN's anharmonic X–H stretches were on average 2.6% from 12 measured ones, some of them on free surfaces. That failed our check, as it did no better between like cases than predicting no change. Against 10 measured levels of dangling bonds at Si and SiC under SiO₂, HSE06 was 0.58 eV off on average (28% of the gap). That failed our check, as it did no better between like cases than predicting no change. On Si its +1/0 levels were on average 0.31 eV too low (28%), and its 0/−1 levels 0.13 eV too high (12%). On SiC those of a C adatom over a second-layer C, which may not be the measured centre, were 2.01 eV too high (62%). Against 46 measured levels of main-group defects in bulk crystals, placed in the middle of such stacks' channels, HSE06 gave a value for 43, and was 0.13 eV off on average (7% of the gap). That missed our marks, but beat predicting no change between like cases. Against 24 measured levels of transition metals placed likewise, HSE06 was 0.18 eV off on average (13% of the gap). That passed our check. Against 9 measured levels in insulators, which are less surely assigned, HSE06 gave a value for 7, and was 0.54 eV off on average (8% of the insulator's calculated gap), mostly too low. That missed our marks, but beat predicting no change between like cases. Against 36 measured valence offsets at insulators, HSE06 was 0.73 eV off on average (36% of their size), mostly too low. That missed our marks, but beat predicting no change between like cases. HSE06's isotropic hyperfine couplings were a median of 22% from 9 measured ones. That missed our marks, but beat predicting no change between like cases. For Al₂O₃ on In₀.₅Ga₀.₅As(110), the HSE06 barrier for holes from In₀.₅Ga₀.₅As into amorphous Al₂O₃, as a mean over its interfaces, is 1.04 eV (39%) over one laboratory's measurement. For Al₂O₃ on In₀.₅Ga₀.₅As(110), the HSE06 barrier for electrons from the valence edge of In₀.₅Ga₀.₅As into amorphous Al₂O₃, as a mean over its interfaces, is 1.63 eV (48%) under the median of 2 laboratories' measurements. On Al₂O₃ on In₀.₅Ga₀.₅As(110): Its faces' As was allowed to bond to the film's metal but not to O, which sets a large dipole. Six As and two Ga atoms there are threefold. In HSE06 the film's bands, and probably its defects' levels with them, lie 1.5 eV lower against the channel than on a cation-terminated (001) face, and the barrier for electrons is 1.2 eV in place of 2.8. Measured barriers are nearer the latter."], "members": [{"member": "a dangling bond on As, backed by two Ga and one In, at H112, 0.6 Å into the In₀.₅Ga₀.₅As from interface 1, the upper (110) face of In₀.₅Ga₀.₅As under Al₂O₃", "note": "At mid-gap HSE06 has the charge −1 when bare, and 0 with the passivant. The stack was built round an H atom at this site, so a larger passivant may have less room than one that was there as the insulator grew. In HSE06's charge 0 the passivant has left the defect's own atoms, and bonds to Al250. In HSE06's charge −1 the passivant has left the defect's own atoms, and bonds to Al250. In HSE06's charge −2 the passivant has left the defect's own atoms, and bonds to Al173 and Al250. Bare: In HSE06's charge 0 and −1 every held start rebonded, so that the defect left the site at which it was made, or spread into the glass. With the passivant: In HSE06's charge 0, −1 and −2 every held start rebonded, so that the defect left the site at which it was made, or spread into the glass.", "HSE06": -0.83, "HISS": -1.06, "r²SCAN": -1.1}, {"member": "a dangling bond on As, backed by two Ga and one In, at H120, 1.0 Å into the In₀.₅Ga₀.₅As from interface 2, the lower (110) face of In₀.₅Ga₀.₅As under Al₂O₃", "note": "At mid-gap HSE06 has the charge −1 when bare, and 0 with the passivant. The stack was built round an H atom at this site, so a larger passivant may have less room than one that was there as the insulator grew. In HSE06 the passivant isn't only a cap, as it also bonds to other atoms: in charge 0, Ga10. Such a charge's energies aren't those of one bond. In HSE06's charge −1 the passivant has left the defect's own atoms, and bonds to Ga10. In HSE06's charge −2 the passivant has left the defect's own atoms, and bonds to Ga10. With the passivant: In HSE06's charge −1 and −2 every held start rebonded, so that the defect left the site at which it was made, or spread into the glass. A level to a charge that stayed includes that rearrangement, which needn't be undone when the carrier returns. With the passivant: In r²SCAN charge 0 lies 0.12 eV lower, by its relaxation alone, once the defect has moved to a site nearby, which isn't counted here.", "HSE06": 0.29, "HISS": 0.22, "r²SCAN": 0.18}, {"member": "a dangling bond on Ga, backed by three As, at H110, 1.1 Å into the In₀.₅Ga₀.₅As from interface 1, the upper (110) face of In₀.₅Ga₀.₅As under Al₂O₃", "note": "At mid-gap HSE06 has the charge +1 when bare, and 0 with the passivant. The stack was built round an H atom at this site, so a larger passivant may have less room than one that was there as the insulator grew. In HSE06 the passivant isn't only a cap, as it also bonds to other atoms: in charge 0, Al210. Such a charge's energies aren't those of one bond.", "HSE06": -1.59, "HISS": -1.79, "r²SCAN": -1.9}, {"member": "a dangling bond on Ga, backed by three As, at H118, 0.8 Å into the In₀.₅Ga₀.₅As from interface 2, the lower (110) face of In₀.₅Ga₀.₅As under Al₂O₃", "note": "At mid-gap HSE06 has the charge +1 when bare, and 0 with the passivant. The stack was built round an H atom at this site, so a larger passivant may have less room than one that was there as the insulator grew. In HSE06 the passivant isn't only a cap, as it also bonds to other atoms: in charge 0, Al255. Such a charge's energies aren't those of one bond. ", "HSE06": -2.44, "HISS": -2.56, "r²SCAN": -2.78}], "agreement": {"margin": 0.05, "all methods": {"on_each_member's_sign": {"agree": 4, "disagree": 0}, "on_each_pair's_order": {"agree": 6, "disagree": 0}}, "HISS against HSE06": {"on_each_member's_sign": {"agree": 4, "disagree": 0}, "on_each_pair's_order": {"agree": 6, "disagree": 0}, "mean_difference": -0.155, "mean_absolute_difference_as_percent_of_the_mean_size": 12.0, "mean_absolute_difference_in_changes_between_members_as_percent_of_their_mean_size": 6.3}, "r²SCAN against HSE06": {"on_each_member's_sign": {"agree": 4, "disagree": 0}, "on_each_pair's_order": {"agree": 6, "disagree": 0}, "mean_difference": -0.257, "mean_absolute_difference_as_percent_of_the_mean_size": 20.0, "mean_absolute_difference_in_changes_between_members_as_percent_of_their_mean_size": 8.2}}}, {"quantity": "the level 0/−1 with the passivant, in eV over the valence edge of In₀.₅Ga₀.₅As", "methods_and_checks": ["Plane-wave PAW DFT, with waves that fade out about a cutoff of 510 eV and end at 561, the one k-point (¼, ¼, ¼) and 0.01 eV of Gaussian smearing. The meta-GGA r²SCAN and the screened hybrid HSE06 each relaxed all the atoms, at a fixed lattice. The learned potential PET-MAD proposed the forms. Each defect is in its lowest held charge, and a group such as OH is whole unless a note says otherwise. A layer's band edges are calculated apart, in the same functional on a k-mesh, and lined up by the potential at its inner atoms. They are the bulk material's, and lack a thin layer's confinement, though a monolayer's are those of the lone sheet. A crystal's have r²SCAN's shift from spin–orbit coupling, which nothing else has, and a glass's lie in the tails of its bands. Against 10 measured activation energies of H₂'s reaction with dangling bonds and of the H's loss, with zero-point terms, HSE06 was 0.35 eV off on average (16% of their size). That missed our marks, but beat predicting no change between like cases. The others' mean misses were: HISS 0.36 eV (17%), r²SCAN 0.39 eV (18%). At the Si and Ge of a channel, its barriers counted from H₂ in the gas were on average 0.33 eV too low (21%), and its energies to free an H atom 0.48 eV too high (18%). Some of the measured barriers count from H₂ dissolved in the oxide, which could move that first error by 0.1 eV (6%) either way. Those are all in Si, SiGe, SiC or SiO₂, and no other material's, passivant's or step's energy was checked. r²SCAN's anharmonic X–H stretches were on average 2.6% from 12 measured ones, some of them on free surfaces. That failed our check, as it did no better between like cases than predicting no change. Against 10 measured levels of dangling bonds at Si and SiC under SiO₂, HSE06 was 0.58 eV off on average (28% of the gap). That failed our check, as it did no better between like cases than predicting no change. On Si its +1/0 levels were on average 0.31 eV too low (28%), and its 0/−1 levels 0.13 eV too high (12%). On SiC those of a C adatom over a second-layer C, which may not be the measured centre, were 2.01 eV too high (62%). Against 46 measured levels of main-group defects in bulk crystals, placed in the middle of such stacks' channels, HSE06 gave a value for 43, and was 0.13 eV off on average (7% of the gap). That missed our marks, but beat predicting no change between like cases. Against 24 measured levels of transition metals placed likewise, HSE06 was 0.18 eV off on average (13% of the gap). That passed our check. Against 9 measured levels in insulators, which are less surely assigned, HSE06 gave a value for 7, and was 0.54 eV off on average (8% of the insulator's calculated gap), mostly too low. That missed our marks, but beat predicting no change between like cases. Against 36 measured valence offsets at insulators, HSE06 was 0.73 eV off on average (36% of their size), mostly too low. That missed our marks, but beat predicting no change between like cases. HSE06's isotropic hyperfine couplings were a median of 22% from 9 measured ones. That missed our marks, but beat predicting no change between like cases. For Al₂O₃ on In₀.₅Ga₀.₅As(110), the HSE06 barrier for holes from In₀.₅Ga₀.₅As into amorphous Al₂O₃, as a mean over its interfaces, is 1.04 eV (39%) over one laboratory's measurement. For Al₂O₃ on In₀.₅Ga₀.₅As(110), the HSE06 barrier for electrons from the valence edge of In₀.₅Ga₀.₅As into amorphous Al₂O₃, as a mean over its interfaces, is 1.63 eV (48%) under the median of 2 laboratories' measurements. On Al₂O₃ on In₀.₅Ga₀.₅As(110): Its faces' As was allowed to bond to the film's metal but not to O, which sets a large dipole. Six As and two Ga atoms there are threefold. In HSE06 the film's bands, and probably its defects' levels with them, lie 1.5 eV lower against the channel than on a cation-terminated (001) face, and the barrier for electrons is 1.2 eV in place of 2.8. Measured barriers are nearer the latter."], "members": [{"member": "a dangling bond on As, backed by two Ga and one In, at H112, 0.6 Å into the In₀.₅Ga₀.₅As from interface 1, the upper (110) face of In₀.₅Ga₀.₅As under Al₂O₃", "note": "The stack was built round an H atom at this site, so a larger passivant may have less room than one that was there as the insulator grew. In HSE06's charge 0 the passivant has left the defect's own atoms, and bonds to Al250. In HSE06's charge −1 the passivant has left the defect's own atoms, and bonds to Al250. In HSE06's charge −2 the passivant has left the defect's own atoms, and bonds to Al173 and Al250. Bare: In HSE06's charge 0 and −1 every held start rebonded, so that the defect left the site at which it was made, or spread into the glass. With the passivant: In HSE06's charge 0, −1 and −2 every held start rebonded, so that the defect left the site at which it was made, or spread into the glass.", "HSE06": 0.26, "HISS": 0.21, "TASK": -0.01, "r²SCAN": 0.01}, {"member": "a dangling bond on As, backed by two Ga and one In, at H120, 1.0 Å into the In₀.₅Ga₀.₅As from interface 2, the lower (110) face of In₀.₅Ga₀.₅As under Al₂O₃", "note": "In HSE06 these two charges are never the lowest together. The stack was built round an H atom at this site, so a larger passivant may have less room than one that was there as the insulator grew. In HSE06 the passivant isn't only a cap, as it also bonds to other atoms: in charge 0, Ga10. Such a charge's energies aren't those of one bond. In HSE06's charge −1 the passivant has left the defect's own atoms, and bonds to Ga10. In HSE06's charge −2 the passivant has left the defect's own atoms, and bonds to Ga10. With the passivant: In HSE06's charge −1 and −2 every held start rebonded, so that the defect left the site at which it was made, or spread into the glass. A level to a charge that stayed includes that rearrangement, which needn't be undone when the carrier returns. With the passivant: In r²SCAN charge 0 lies 0.12 eV lower, by its relaxation alone, once the defect has moved to a site nearby, which isn't counted here.", "HSE06": 0.97, "HISS": 1.14, "TASK": 0.86, "r²SCAN": 0.72}], "agreement": {"margin": 0.05, "HISS against HSE06": {"on_each_member's_sign": {"agree": 2, "disagree": 0}, "on_each_pair's_order": {"agree": 1, "disagree": 0}, "mean_difference": 0.06, "mean_absolute_difference_as_percent_of_the_mean_size": 17.9, "mean_absolute_difference_in_changes_between_members_as_percent_of_their_mean_size": 31.0}, "TASK against HSE06": {"on_each_member's_sign": {"agree": 1, "disagree": 0, "too_close_to_tell": 1}, "on_each_pair's_order": {"agree": 1, "disagree": 0}, "mean_difference": -0.19, "mean_absolute_difference_as_percent_of_the_mean_size": 30.9, "mean_absolute_difference_in_changes_between_members_as_percent_of_their_mean_size": 22.5}, "r²SCAN against HSE06": {"on_each_member's_sign": {"agree": 1, "disagree": 0, "too_close_to_tell": 1}, "on_each_pair's_order": {"agree": 1, "disagree": 0}, "mean_difference": -0.25, "mean_absolute_difference_as_percent_of_the_mean_size": 40.7, "mean_absolute_difference_in_changes_between_members_as_percent_of_their_mean_size": 0.0}}}, {"quantity": "the level −1/−2 with the passivant, in eV over the valence edge of In₀.₅Ga₀.₅As", "methods_and_checks": ["Plane-wave PAW DFT, with waves that fade out about a cutoff of 510 eV and end at 561, the one k-point (¼, ¼, ¼) and 0.01 eV of Gaussian smearing. The meta-GGA r²SCAN and the screened hybrid HSE06 each relaxed all the atoms, at a fixed lattice. The learned potential PET-MAD proposed the forms. Each defect is in its lowest held charge, and a group such as OH is whole unless a note says otherwise. A layer's band edges are calculated apart, in the same functional on a k-mesh, and lined up by the potential at its inner atoms. They are the bulk material's, and lack a thin layer's confinement, though a monolayer's are those of the lone sheet. A crystal's have r²SCAN's shift from spin–orbit coupling, which nothing else has, and a glass's lie in the tails of its bands. Against 10 measured activation energies of H₂'s reaction with dangling bonds and of the H's loss, with zero-point terms, HSE06 was 0.35 eV off on average (16% of their size). That missed our marks, but beat predicting no change between like cases. The others' mean misses were: HISS 0.36 eV (17%), r²SCAN 0.39 eV (18%). At the Si and Ge of a channel, its barriers counted from H₂ in the gas were on average 0.33 eV too low (21%), and its energies to free an H atom 0.48 eV too high (18%). Some of the measured barriers count from H₂ dissolved in the oxide, which could move that first error by 0.1 eV (6%) either way. Those are all in Si, SiGe, SiC or SiO₂, and no other material's, passivant's or step's energy was checked. r²SCAN's anharmonic X–H stretches were on average 2.6% from 12 measured ones, some of them on free surfaces. That failed our check, as it did no better between like cases than predicting no change. Against 10 measured levels of dangling bonds at Si and SiC under SiO₂, HSE06 was 0.58 eV off on average (28% of the gap). That failed our check, as it did no better between like cases than predicting no change. On Si its +1/0 levels were on average 0.31 eV too low (28%), and its 0/−1 levels 0.13 eV too high (12%). On SiC those of a C adatom over a second-layer C, which may not be the measured centre, were 2.01 eV too high (62%). Against 46 measured levels of main-group defects in bulk crystals, placed in the middle of such stacks' channels, HSE06 gave a value for 43, and was 0.13 eV off on average (7% of the gap). That missed our marks, but beat predicting no change between like cases. Against 24 measured levels of transition metals placed likewise, HSE06 was 0.18 eV off on average (13% of the gap). That passed our check. Against 9 measured levels in insulators, which are less surely assigned, HSE06 gave a value for 7, and was 0.54 eV off on average (8% of the insulator's calculated gap), mostly too low. That missed our marks, but beat predicting no change between like cases. Against 36 measured valence offsets at insulators, HSE06 was 0.73 eV off on average (36% of their size), mostly too low. That missed our marks, but beat predicting no change between like cases. HSE06's isotropic hyperfine couplings were a median of 22% from 9 measured ones. That missed our marks, but beat predicting no change between like cases. For Al₂O₃ on In₀.₅Ga₀.₅As(110), the HSE06 barrier for holes from In₀.₅Ga₀.₅As into amorphous Al₂O₃, as a mean over its interfaces, is 1.04 eV (39%) over one laboratory's measurement. For Al₂O₃ on In₀.₅Ga₀.₅As(110), the HSE06 barrier for electrons from the valence edge of In₀.₅Ga₀.₅As into amorphous Al₂O₃, as a mean over its interfaces, is 1.63 eV (48%) under the median of 2 laboratories' measurements. On Al₂O₃ on In₀.₅Ga₀.₅As(110): Its faces' As was allowed to bond to the film's metal but not to O, which sets a large dipole. Six As and two Ga atoms there are threefold. In HSE06 the film's bands, and probably its defects' levels with them, lie 1.5 eV lower against the channel than on a cation-terminated (001) face, and the barrier for electrons is 1.2 eV in place of 2.8. Measured barriers are nearer the latter."], "members": [{"member": "a dangling bond on As, backed by two Ga and one In, at H112, 0.6 Å into the In₀.₅Ga₀.₅As from interface 1, the upper (110) face of In₀.₅Ga₀.₅As under Al₂O₃", "note": "The stack was built round an H atom at this site, so a larger passivant may have less room than one that was there as the insulator grew. In HSE06's charge 0 the passivant has left the defect's own atoms, and bonds to Al250. In HSE06's charge −1 the passivant has left the defect's own atoms, and bonds to Al250. In HSE06's charge −2 the passivant has left the defect's own atoms, and bonds to Al173 and Al250. Bare: In HSE06's charge 0 and −1 every held start rebonded, so that the defect left the site at which it was made, or spread into the glass. With the passivant: In HSE06's charge 0, −1 and −2 every held start rebonded, so that the defect left the site at which it was made, or spread into the glass.", "HSE06": 0.26, "HISS": 0.48, "TASK": 0.01, "r²SCAN": 0.08}, {"member": "a dangling bond on As, backed by two Ga and one In, at H120, 1.0 Å into the In₀.₅Ga₀.₅As from interface 2, the lower (110) face of In₀.₅Ga₀.₅As under Al₂O₃", "note": "In HSE06 these two charges are never the lowest together. The stack was built round an H atom at this site, so a larger passivant may have less room than one that was there as the insulator grew. In HSE06 the passivant isn't only a cap, as it also bonds to other atoms: in charge 0, Ga10. Such a charge's energies aren't those of one bond. In HSE06's charge −1 the passivant has left the defect's own atoms, and bonds to Ga10. In HSE06's charge −2 the passivant has left the defect's own atoms, and bonds to Ga10. With the passivant: In HSE06's charge −1 and −2 every held start rebonded, so that the defect left the site at which it was made, or spread into the glass. A level to a charge that stayed includes that rearrangement, which needn't be undone when the carrier returns. With the passivant: In r²SCAN charge 0 lies 0.12 eV lower, by its relaxation alone, once the defect has moved to a site nearby, which isn't counted here.", "HSE06": 0.92, "HISS": 1.11, "TASK": 0.81, "r²SCAN": 0.69}], "agreement": {"margin": 0.05, "HISS against HSE06": {"on_each_member's_sign": {"agree": 2, "disagree": 0}, "on_each_pair's_order": {"agree": 1, "disagree": 0}, "mean_difference": 0.205, "mean_absolute_difference_as_percent_of_the_mean_size": 34.7, "mean_absolute_difference_in_changes_between_members_as_percent_of_their_mean_size": 4.5}, "TASK against HSE06": {"on_each_member's_sign": {"agree": 1, "disagree": 0, "too_close_to_tell": 1}, "on_each_pair's_order": {"agree": 1, "disagree": 0}, "mean_difference": -0.18, "mean_absolute_difference_as_percent_of_the_mean_size": 30.5, "mean_absolute_difference_in_changes_between_members_as_percent_of_their_mean_size": 21.2}, "r²SCAN against HSE06": {"on_each_member's_sign": {"agree": 2, "disagree": 0}, "on_each_pair's_order": {"agree": 1, "disagree": 0}, "mean_difference": -0.205, "mean_absolute_difference_as_percent_of_the_mean_size": 34.7, "mean_absolute_difference_in_changes_between_members_as_percent_of_their_mean_size": 7.6}}}]}